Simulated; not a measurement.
{"formula": "Ag2Cr2O7", "space_group": "P-1", "property": "refractive index and optical absorption", "method": {"name": "r²SCAN by independent particles, moved to HSE06's gap, without excitons, local fields, phonons or spin–orbit coupling", "program": "dft", "known_error": "In our tests on 54 crystals with direct gaps over 1.2 eV, it missed the refractive index measured below the gap by 3% on average, while Abbe numbers were about a quarter too high, and absorption near the edge was often only half the measured."}, "notes": ["The chromate ion also absorbs light below this gap, by an excitation within the ion, so the gap is no edge of absorption. The onsets and the Abbe number are then too high, and the index too low.", "The onsets share the error of HSE06's gap. We have no test on chromates, and in our tests on 35 oxides of other early transition metals with wide gaps, HSE06 lay 1.0 eV above the measured edge of absorption on average.", "Coordinates of k are in the reciprocal axes of the conventional cell.", "The remaining notes are on the crystal's structure and ground state.", "The gap in r²SCAN is typically 20 to 30% too narrow, by our tests."], "values": {"refractive_index_at_long_wavelengths": 2.5, "electronic_permittivity": 6.26, "refractive_index_at_589_nm": 2.84, "refractive_index_at_589_nm_by_polarisation": {"at 42° from a": 2.53, "at 3° from c": 2.83, "at 33° from b": 3.12}, "birefringence_at_long_wavelengths": 0.328, "birefringence_at_589_nm": 0.582, "abbe_number": null, "onset_of_direct_absorption_at_1_per_μm_eV": 2.49, "onset_above_band_gap_eV": 0.05, "onset_of_direct_absorption_at_10_per_μm_eV": 2.62, "direct_absorption_at_589_nm_per_μm": 0, "efficiency_of_an_ideal_solar_cell_0.5_μm_thick_by_direct_absorption_percent": 12.3}, "structure": {"cell": {"a": 6.529, "b": 6.843, "c": 7.091, "alpha": 91.83, "beta": 112.16, "gamma": 94.39}, "sites": [["Ag", "2i", 0.2327, 0.1306, 0.4544], ["Ag", "2i", 0.2549, 0.6505, 0.181], ["Cr", "2i", 0.2555, 0.1594, 0.9809], ["Cr", "2i", 0.3, 0.6559, 0.6852], ["O", "2i", 0.0463, 0.6394, 0.6637], ["O", "2i", 0.1278, 0.3508, -0.0031], ["O", "2i", 0.1666, 0.0674, 0.7485], ["O", "2i", 0.231, 0.0016, 0.1398], ["O", "2i", 0.343, 0.7955, 0.5174], ["O", "2i", 0.3882, 0.4424, 0.6659], ["O", "2i", 0.4609, 0.7566, 0.9358]], "relaxed_in": "r²SCAN", "starting_structure": "a measured one from the Crystallography Open Database"}, "ground_state": {"method": "r²SCAN", "program": "dft", "energy_above_hull_meV_per_atom": 0, "magnetic_order": "none"}, "notes_on_the_results": {"notes": ["Every transition is moved up by 1.00 eV, which makes the least direct gap 2.49 eV, as in HSE06. The band gap in HSE06 is 2.45 eV, and without phonons nothing is absorbed between the two.", "The transition across r²SCAN's least direct gap, at a point near k = (−0.06, 0.08, 0.29), is weak: its Kane energy 2|p|²/m is 0.14 eV, as a mean over polarisations. No transition at that point up to 3.0 eV higher has a mean Kane energy of 1 eV.", "Some polarisation reaches 1 per μm at 2.49 eV, and at 2.65 eV all of them do, a spread of 0.15 eV. The first polarisation lies at 45° from a and the last at 46° from a, 89° apart.", "Up to 9 eV, the mean ε₂, smoothed, has peaks of 6.6 at 3.4 eV, 6.8 at 5.4 eV and 4.0 at 7.9 eV.", "The mean index rises by 0.6856 from 656 to 486 nm, for an Abbe number of 2.7, which doesn't count, since the crystal absorbs at or near those wavelengths.", "Sunlight (AM1.5G) offers 6.9 mA/cm² above the band gap of 2.45 eV, of which a film 500 nm thick on a mirror, with no reflection at its front, absorbs 6.2. With only the radiative loss of a perfect absorber with that gap, a film's efficiency would be 12.3%."]}, "run_times": {"this_property": ["HSE06 single point with band energies (22 atoms, 60 k-points, bands at 4 k-points): 41 s on 32 vCPUs (AMD EPYC).", "r²SCAN single point with independent-particle optics, 2 runs (22 atoms, 64 k-points): 20 s (1 k-point for the optics, 49 empty bands) and 3.1 min (84 empty bands) on 16 vCPUs (AMD EPYC).", "Together these used 77 vCPU-minutes."]}}